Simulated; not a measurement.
{"formula": "Ba2Ir3PdSb4", "space_group": "P-4m2", "property": "surface energy and work function", "of": {"face": "(0 0 1)", "terminations": ["Sb, with IrPd at 1.32 Å beneath it as cut", "Ba, with Ir at 1.39 Å beneath it as cut"]}, "method": {"name": "r²SCAN on a slab", "program": "dft", "known_error": "In our r²SCAN tests, work functions were 0.2 eV too low on average and up to 0.7 (37 faces of 16 crystals), and five elements' mean surface energies within 21% of measurement; compounds' are untested."}, "notes": ["The surface stress is rough: in our test on one face of a metal, it went from 0.8 to 1.9 N/m with the mesh and the thickness.", "The cut breaks 17.8 Ba–Sb (3.59 Å), 8.9 Ba–Ir (3.52 Å), 8.9 Ba–Pd (3.52 Å) and 4.5 Ir–Sb (2.67 Å) bonds per nm², for the two new faces together.", "The slab's two sides differ, so its energy and stress are their means, and any pair of numbers is in the order of the terminations.", "The slab is bare and stoichiometric. A learned potential (PET-OMat) chose its cut and starting positions, from which r²SCAN relaxed it, with its middle held. A reconstruction may have been missed, and no other thickness was tried.", "The values leave out spin–orbit coupling."], "structure": {"cell": {"a": 4.738, "c": 10.439}, "sites": [["Ba", "2g", 0, 0.5, 0.2494], ["Ir", "1a", 0, 0, 0], ["Ir", "2g", 0, 0.5, 0.6174], ["Pd", "1b", 0.5, 0.5, 0], ["Sb", "1c", 0.5, 0.5, 0.5], ["Sb", "1d", 0, 0, 0.5], ["Sb", "2g", 0, 0.5, 0.8734]], "relaxed_in": "r²SCAN", "starting_structure": "a calculated one from the Alexandria database", "slab": {"atoms": 20, "thickness_A": 20.9, "surface_cell": {"a": 4.74, "b": 4.74, "gamma": 90.0}}}, "values": {"mean_surface_energy_J_per_m2": 0.97, "work_function_eV": [4.54, 1.85], "mean_tensile_surface_stress_averaged_over_directions_N_per_m": 0.5, "outer_atoms_move_out_from_slab_middle_A": [{"Sb": -0.16}, {"Ba": -0.08}]}, "ground_state": {"method": "r²SCAN", "program": "dft", "energy_above_hull_meV_per_atom": 27, "magnetic_order": "none"}, "notes_on_the_results": {"notes": ["Another cut of this face gives 0.94 J/m², as the mean of its two sides."]}, "run_times": {"this_property": ["The learned potential PET-OMat, first guess at the structure, which DFT may not use (10 atoms): 11 s on 4 vCPUs (AMD EPYC).", "The learned potential PET-OMat, screening and relaxations of candidate slabs, 3 runs (at most 112 atoms): from 73 s (1 face) to 4.5 min (13 faces) on 16 vCPUs, summing to 7.2 min.", "r²SCAN relaxation in a fixed cell, 5 runs (cell with vacuum): from 70 s (20 atoms, 64 k-points, 4 steps) to 6.0 min (60 atoms, 16 k-points, 6 steps) on 16 vCPUs (Intel Xeon), summing to 13 min.", "r²SCAN single point, 10 runs: from 22 s (10 atoms, 1,008 k-points) to 5.3 min (60 atoms, 30 k-points, cell with vacuum) on 16 vCPUs (Intel Xeon), summing to 19 min.", "Together these used 10 vCPU-hours.", "These runs were for 5 cuts of its faces together."]}}